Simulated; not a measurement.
{"material": "PdCu₃ on BeTe(001)", "family": "metallic compounds on III–V and II–VI semiconductors", "design": {"semiconductor": "BeTe", "face": "(001)", "contact": "PdCu3"}, "name": "PdCu₃ on BeTe(001)", "semiconductor": "BeTe", "semiconductor_face": "(001)", "contact": "PdCu3", "contact_structure": "relaxed from COD 5910109", "contact_space_group": "Pm-3m", "spin": "none, so any magnetic order is left out", "terminating_element": null, "segregated_element": null, "method": "Periodic cells of alternating semiconductor and contact, each with two interfaces and its own orientation of the contact, which takes the strain. The learned potential PET-MAD chose each cell's endings and arrangement. Our DFT code then relaxed all but the semiconductor's middle in r²SCAN (PAW, 480 eV). A barrier joins r²SCAN's Fermi level to the bulk's HSE06 band edges through the electrostatic potential in that middle, with spin–orbit coupling in the valence edge. It and the interface energy are means of the cell's two interfaces. The interface energy is against the bulk semiconductor and the strained contact, whose strain energy is the learned potential's, at the chemical potentials given, which are in the middle of any range that is left free, and against the pure element for any added atoms. That with no reservoir has each cell at the potentials that favour it least, of those that the two crystals allow. A relaxation has settled once its forces are under 0.12 eV/Å and the next step promises under 0.03 eV, or once they are under 0.35 eV/Å and two steps have gained under 0.03 eV.", "check_against_measurements": {"summary": "This method failed its comparison with measurements on such contacts. Against 47 published barriers of cleanly laid contacts on III–V crystals, nearly all pure metals and two on an antimony-covered face, it was 0.30 eV off (root mean square), and 0.19 eV too low on average. The difference between two contacts on one crystal was 0.22 eV off, which is worse than the 0.17 eV of predicting none, though the difference between two semiconductors under one metal did beat that. These compounds, the ordered alloys and interface energies are unchecked. So these values are this method's, and aren't known to be a real contact's.", "properties": {}}, "notes": ["every interface is clean and at 0 K; the search lets the outer 3 to 4 Å of each crystal mix, which for a reactive metal can take up most or all of the contact, as that may be only 11 Å thick", "the search is short and can miss the lowest arrangement, and the barriers have no image lowering or band bending", "the k-mesh is shifted to leave out the zone's centre, so states at a band's very edge aren't sampled; a negative barrier means that the Fermi level lies in the band, and its size is rough", "VASP supplied the band edges' small steps from the k-mesh to the true extrema, and the spin–orbit shift", "the comparison with measurements above has no II–VI crystal; in a separate one, electron barriers on ZnS, ZnTe and CdTe were nearly 0.4 eV too low"], "caution": "Some of these results are doubtful; see the notes after them.", "electron_barrier_eV": 2.14, "hole_barrier_eV": 0.27, "hse06_band_gap_eV": 2.41, "interface_energy_J_per_m2": 1.05, "interface_energy_with_no_reservoir_J_per_m2": 1.36, "values_are": "means over the cells", "cells_without_a_result": 0, "barrier_standard_error_eV": 0.3, "barrier_standard_error_is": "from the difference between a cell's two interfaces", "chemical_potentials_against_the_elements_eV": {"Be": -0.47, "Te": -0.47, "Pd": -0.2, "Cu": -0.07}, "cells": [{"contact_face": "(100)", "contact_strains_percent": [-2.5, -2.5], "area_angstrom2": 64.1, "formula": "Be29Cu50Pd22Te32", "electron_barrier_eV": 1.95, "hole_barrier_eV": 0.46, "interface_energy_J_per_m2": 1.01, "rough_electron_barriers_at_the_semiconductors_upper_and_lower_faces_from_the_field_in_its_middle_eV": [1.36, 2.54], "depth_of_the_deepest_atom_whose_bonding_differs_from_the_bulks_angstrom": 4.2, "k_mesh": [4, 4, 1], "largest_force_eV_per_angstrom": 0.045, "relaxation_settled": true, "thickest_mixed_layer_angstrom": 2.7, "contact_atoms": 72, "contact_atoms_over_3.6_angstrom_from_the_semiconductors": 39, "structure_from_the_learned_potential": {"lattice_angstrom": [[8.005, 0.0, 0.0], [0.0, 8.005, 0.0], [0.76, -3.8, 36.122]], "species": ["Cu", "Cu", "Cu", "Cu", "Cu", "Cu", "Cu", "Cu", "Cu", "Cu", "Be", "Pd", "Cu", "Cu", "Cu", "Cu", "Cu", "Pd", "Pd", "Pd", "Pd", "Te", "Te", "Pd", "Te", "Te", "Be", "Be", "Te", "Te", "Te", "Te", "Be", "Be", "Be", "Be", "Te", "Te", "Te", "Te", "Be", "Be", "Be", "Be", "Te", "Te", "Te", "Te", "Be", "Be", "Be", "Be", "Te", "Te", "Te", "Te", "Be", "Be", "Be", "Be", "Te", "Te", "Te", "Te", "Be", "Be", "Be", "Be", "Te", "Te", "Te", "Te", "Be", "Be", "Be", "Be", "Te", "Te", "Te", "Te", "Cu", "Pd", "Be", "Pd", "Pd", "Pd", "Pd", "Pd", "Cu", "Cu", "Cu", "Cu", "Be", "Cu", "Cu", "Cu", "Cu", "Cu", "Cu", "Cu", "Cu", "Cu", "Cu", "Pd", "Cu", "Pd", "Cu", "Pd", "Cu", "Pd", "Cu", "Pd", "Cu", "Cu", "Cu", "Cu", "Cu", "Cu", "Cu", "Cu", "Cu", "Cu", "Cu", "Pd", "Cu", "Pd", "Cu", "Pd", "Cu", "Pd", "Cu", "Pd", "Cu"], "cartesian_positions_angstrom": [[4.42, 4.716, -15.617], [5.295, 7.106, -15.588], [6.816, 3.889, -15.587], [3.661, 2.347, -15.534], [0.414, 0.63, -15.532], [2.894, 7.854, -15.534], [6.03, 1.493, -15.523], [1.166, 3.135, -15.508], [7.644, 6.284, -15.532], [2.019, 5.518, -15.51], [6.023, 5.465, -14.057], [2.061, 1.479, -13.758], [4.487, 0.72, -13.697], [2.731, 3.988, -13.709], [7.56, 2.183, -13.716], [6.794, 7.717, -13.674], [1.3, 7.056, -13.646], [5.243, 3.349, -13.59], [3.905, 6.242, -13.626], [0.13, 4.726, -13.489], [0.253, 0.633, -11.67], [5.71, 1.58, -11.63], [1.643, 2.861, -11.576], [3.08, 0.594, -11.28], [7.889, 6.079, -11.201], [3.903, 6.05, -11.069], [1.885, 5.968, -9.69], [5.927, 5.95, -9.674], [2.076, 0.101, -8.594], [5.982, 3.872, -8.524], [6.025, 0.02, -8.473], [1.952, 3.964, -8.408], [0.009, 8.039, -7.123], [4.036, 7.998, -7.091], [4.027, 3.992, -7.099], [7.929, 4.004, -7.078], [3.999, 5.997, -5.654], [4.0, 1.994, -5.643], [0.009, 6.029, -5.668], [-0.001, 1.999, -5.642], [6.004, 2.001, -4.245], [6.004, 6.004, -4.245], [2.001, 2.001, -4.245], [2.001, 6.004, -4.245], [6.004, 4.002, -2.83], [6.004, 8.005, -2.83], [2.001, 4.002, -2.83], [2.001, 8.005, -2.83], [0.0, 0.0, -1.415], [0.0, 4.002, -1.415], [4.002, 0.0, -1.415], [4.002, 4.002, -1.415], [0.0, 2.001, 0.0], [0.0, 6.004, 0.0], [4.002, 2.001, 0.0], [4.002, 6.004, 0.0], [2.001, 6.004, 1.415], [2.001, 2.001, 1.415], [6.004, 6.004, 1.415], [6.004, 2.001, 1.415], [2.001, 8.005, 2.83], [2.001, 4.002, 2.83], [6.004, 8.005, 2.83], [6.004, 4.002, 2.83], [4.002, 4.002, 4.245], [4.002, 0.0, 4.245], [8.005, 4.002, 4.245], [8.005, 0.0, 4.245], [3.98, 5.992, 5.675], [4.015, 2.013, 5.676], [-0.006, 6.005, 5.655], [-0.007, 1.998, 5.669], [1.997, 2.029, 7.038], [6.006, 2.022, 7.092], [5.984, 5.998, 7.084], [1.972, 6.082, 7.148], [6.265, 7.993, 8.481], [1.703, 4.007, 8.484], [2.368, 0.142, 8.563], [5.931, 3.987, 8.628], [4.389, 6.398, 9.273], [0.436, 6.616, 9.389], [3.725, 4.117, 9.691], [7.611, 4.327, 10.89], [2.547, 5.613, 11.024], [6.273, 7.333, 11.067], [3.559, 0.109, 11.026], [4.483, 2.565, 11.078], [1.916, 3.061, 11.078], [1.063, 0.651, 11.123], [6.923, 1.808, 11.2], [5.145, 5.03, 11.234], [0.356, 6.448, 11.593], [2.788, 1.683, 12.945], [0.416, 2.483, 12.96], [5.226, 0.894, 12.968], [3.551, 4.098, 12.953], [4.376, 6.542, 12.965], [6.041, 3.342, 12.977], [1.136, 4.842, 13.011], [1.977, 7.278, 13.014], [6.785, 5.714, 13.044], [7.63, 0.116, 13.066], [2.795, 5.689, 14.877], [5.187, 4.899, 14.881], [7.596, 4.084, 14.912], [2.0, 3.294, 14.889], [4.4, 2.5, 14.862], [6.798, 1.699, 14.901], [1.213, 0.909, 14.905], [3.594, 0.099, 14.89], [5.98, 7.304, 14.901], [0.394, 6.499, 14.92], [4.377, 6.493, 16.785], [3.591, 4.106, 16.783], [1.21, 4.905, 16.789], [0.401, 2.5, 16.788], [5.983, 3.3, 16.782], [5.188, 0.896, 16.776], [2.804, 1.702, 16.783], [2.0, 7.293, 16.794], [7.602, 0.096, 16.78], [6.792, 5.696, 16.777], [2.797, 5.702, 18.728], [5.198, 4.902, 18.675], [7.609, 4.104, 18.664], [2.001, 3.298, 18.676], [4.391, 2.501, 18.662], [6.801, 1.698, 18.637], [1.201, 0.901, 18.677], [3.584, 0.098, 18.676], [5.99, 7.293, 18.654], [0.393, 6.498, 18.679]]}, "structure_relaxed_in_r2scan": {"lattice_angstrom": [[8.005, 0.0, 0.0], [0.0, 8.005, 0.0], [0.755, -3.813, 36.101]], "species": ["Cu", "Cu", "Cu", "Cu", "Cu", "Cu", "Cu", "Cu", "Cu", "Cu", "Be", "Pd", "Cu", "Cu", "Cu", "Cu", "Cu", "Pd", "Pd", "Pd", "Pd", "Te", "Te", "Pd", "Te", "Te", "Be", "Be", "Te", "Te", "Te", "Te", "Be", "Be", "Be", "Be", "Te", "Te", "Te", "Te", "Be", "Be", "Be", "Be", "Te", "Te", "Te", "Te", "Be", "Be", "Be", "Be", "Te", "Te", "Te", "Te", "Be", "Be", "Be", "Be", "Te", "Te", "Te", "Te", "Be", "Be", "Be", "Be", "Te", "Te", "Te", "Te", "Be", "Be", "Be", "Be", "Te", "Te", "Te", "Te", "Cu", "Pd", "Be", "Pd", "Pd", "Pd", "Pd", "Pd", "Cu", "Cu", "Cu", "Cu", "Be", "Cu", "Cu", "Cu", "Cu", "Cu", "Cu", "Cu", "Cu", "Cu", "Cu", "Pd", "Cu", "Pd", "Cu", "Pd", "Cu", "Pd", "Cu", "Pd", "Cu", "Cu", "Cu", "Cu", "Cu", "Cu", "Cu", "Cu", "Cu", "Cu", "Cu", "Pd", "Cu", "Pd", "Cu", "Pd", "Cu", "Pd", "Cu", "Pd", "Cu"], "cartesian_positions_angstrom": [[4.415, 4.718, -15.585], [5.286, 7.122, -15.564], [6.816, 3.892, -15.559], [3.66, 2.349, -15.518], [0.417, 0.642, -15.51], [2.88, 7.863, -15.514], [6.034, 1.506, -15.508], [1.172, 3.145, -15.485], [7.633, 6.289, -15.514], [2.01, 5.522, -15.49], [6.005, 5.471, -14.027], [2.059, 1.484, -13.732], [4.49, 0.728, -13.696], [2.733, 3.998, -13.697], [7.566, 2.191, -13.696], [6.801, 7.742, -13.659], [1.284, 7.059, -13.63], [5.232, 3.326, -13.565], [3.877, 6.268, -13.62], [0.126, 4.724, -13.477], [0.278, 0.638, -11.624], [5.727, 1.578, -11.612], [1.684, 2.867, -11.564], [3.12, 0.54, -11.321], [7.927, 6.071, -11.197], [3.926, 5.988, -11.065], [1.914, 5.97, -9.675], [5.948, 5.959, -9.691], [2.051, 0.106, -8.591], [5.999, 3.881, -8.534], [6.012, 0.008, -8.463], [1.956, 3.969, -8.401], [0.001, 8.028, -7.115], [4.015, 7.998, -7.099], [4.035, 3.991, -7.104], [7.938, 3.998, -7.074], [3.998, 5.998, -5.664], [4.003, 1.995, -5.659], [0.009, 6.02, -5.668], [-0.004, 1.999, -5.651], [6.004, 2.001, -4.245], [6.004, 6.004, -4.245], [2.001, 2.001, -4.245], [2.001, 6.004, -4.245], [6.004, 4.002, -2.83], [6.004, 8.005, -2.83], [2.001, 4.002, -2.83], [2.001, 8.005, -2.83], [0.0, 0.0, -1.415], [0.0, 4.002, -1.415], [4.002, 0.0, -1.415], [4.002, 4.002, -1.415], [0.0, 2.001, 0.0], [0.0, 6.004, 0.0], [4.002, 2.001, 0.0], [4.002, 6.004, 0.0], [2.001, 6.004, 1.415], [2.001, 2.001, 1.415], [6.004, 6.004, 1.415], [6.004, 2.001, 1.415], [2.001, 8.005, 2.83], [2.001, 4.002, 2.83], [6.004, 8.005, 2.83], [6.004, 4.002, 2.83], [4.002, 4.002, 4.245], [4.002, 0.0, 4.245], [8.005, 4.002, 4.245], [8.005, 0.0, 4.245], [3.98, 5.984, 5.68], [4.014, 2.018, 5.683], [-0.008, 6.0, 5.656], [-0.0, 2.001, 5.676], [1.997, 2.054, 7.064], [6.01, 1.998, 7.094], [5.992, 5.975, 7.084], [1.967, 6.084, 7.133], [6.296, 7.974, 8.47], [1.68, 4.041, 8.532], [2.413, 0.146, 8.518], [5.932, 3.952, 8.63], [4.415, 6.416, 9.316], [0.468, 6.714, 9.425], [3.738, 4.148, 9.704], [7.635, 4.334, 10.867], [2.542, 5.626, 11.019], [6.258, 7.348, 11.072], [3.537, 0.138, 10.999], [4.495, 2.576, 11.062], [1.929, 3.072, 11.111], [1.056, 0.675, 11.15], [6.923, 1.82, 11.198], [5.153, 5.035, 11.248], [0.336, 6.456, 11.612], [2.783, 1.676, 12.953], [0.415, 2.484, 12.965], [5.221, 0.893, 12.964], [3.557, 4.102, 12.954], [4.36, 6.55, 12.957], [6.052, 3.341, 12.968], [1.134, 4.846, 13.018], [1.969, 7.277, 13.02], [6.771, 5.716, 13.048], [7.609, 0.121, 13.076], [2.785, 5.689, 14.881], [5.179, 4.9, 14.875], [7.589, 4.085, 14.91], [1.997, 3.294, 14.89], [4.395, 2.505, 14.849], [6.788, 1.7, 14.896], [1.205, 0.904, 14.907], [3.59, 0.1, 14.879], [5.976, 7.304, 14.908], [0.389, 6.499, 14.916], [4.375, 6.492, 16.783], [3.586, 4.103, 16.782], [1.201, 4.902, 16.793], [0.397, 2.499, 16.788], [5.979, 3.298, 16.786], [5.178, 0.902, 16.774], [2.799, 1.701, 16.78], [2.0, 7.293, 16.799], [7.596, 0.097, 16.779], [6.789, 5.697, 16.782], [2.79, 5.695, 18.726], [5.19, 4.902, 18.683], [7.601, 4.103, 18.667], [1.994, 3.294, 18.689], [4.384, 2.496, 18.669], [6.791, 1.696, 18.65], [1.189, 0.897, 18.677], [3.577, 0.091, 18.684], [5.986, 7.298, 18.655], [0.39, 6.496, 18.687]]}}, {"contact_face": "(110)", "contact_strains_percent": [3.4, -2.5], "area_angstrom2": 96.1, "formula": "Be48Cu80Pd32Te54", "electron_barrier_eV": 2.33, "hole_barrier_eV": 0.08, "interface_energy_J_per_m2": 1.09, "rough_electron_barriers_at_the_semiconductors_upper_and_lower_faces_from_the_field_in_its_middle_eV": [2.2, 2.46], "k_mesh": [4, 4, 1], "largest_force_eV_per_angstrom": 0.046, "relaxation_settled": true, "thickest_mixed_layer_angstrom": 1.6, "contact_atoms": 112, "contact_atoms_over_3.6_angstrom_from_the_semiconductors": 75, "structure_from_the_learned_potential": {"lattice_angstrom": [[4.002, 8.005, 0.0], [-8.005, 8.005, 0.0], [1.449, 1.357, 40.012]], "species": ["Pd", "Cu", "Pd", "Cu", "Pd", "Cu", "Cu", "Pd", "Pd", "Cu", "Cu", "Cu", "Cu", "Cu", "Cu", "Cu", "Cu", "Cu", "Cu", "Cu", "Cu", "Pd", "Cu", "Cu", "Pd", "Cu", "Pd", "Cu", "Pd", "Pd", "Be", "Be", "Be", "Te", "Te", "Te", "Pd", "Te", "Te", "Te", "Be", "Be", "Be", "Te", "Te", "Te", "Te", "Te", "Te", "Be", "Be", "Be", "Be", "Be", "Be", "Te", "Te", "Te", "Te", "Te", "Te", "Be", "Be", "Be", "Be", "Be", "Be", "Te", "Te", "Te", "Te", "Te", "Te", "Be", "Be", "Be", "Be", "Be", "Be", "Te", "Te", "Te", "Te", "Te", "Te", "Be", "Be", "Be", "Be", "Be", "Be", "Te", "Te", "Te", "Te", "Te", "Te", "Be", "Be", "Be", "Be", "Be", "Be", "Te", "Te", "Te", "Te", "Te", "Te", "Be", "Be", "Be", "Be", "Be", "Be", "Te", "Te", "Te", "Te", "Te", "Te", "Be", "Be", "Be", "Be", "Te", "Te", "Te", "Pd", "Te", "Te", "Te", "Be", "Be", "Pd", "Pd", "Pd", "Pd", "Cu", "Cu", "Pd", "Cu", "Cu", "Cu", "Cu", "Cu", "Cu", "Cu", "Cu", "Cu", "Cu", "Cu", "Cu", "Cu", "Cu", "Cu", "Pd", "Pd", "Pd", "Cu", "Cu", "Pd", "Cu", "Pd", "Cu", "Cu", "Cu", "Cu", "Cu", "Cu", "Cu", "Cu", "Cu", "Cu", "Pd", "Cu", "Pd", "Cu", "Pd", "Cu", "Pd", "Cu", "Pd", "Cu", "Cu", "Cu", "Cu", "Cu", "Cu", "Cu", "Cu", "Cu", "Cu", "Cu", "Pd", "Cu", "Pd", "Cu", "Pd", "Cu", "Pd", "Cu", "Pd", "Cu", "Cu", "Cu", "Cu", "Cu", "Cu", "Cu", "Cu", "Cu", "Cu", "Cu"], "cartesian_positions_angstrom": [[-2.356, 11.778, -16.311], [-3.589, 14.199, -16.293], [-5.578, 10.156, -16.265], [1.219, 4.582, -16.258], [-3.148, 5.389, -16.256], [-1.949, 2.983, -16.245], [-1.178, 9.389, -16.249], [-0.013, 6.986, -16.247], [3.248, 8.595, -16.208], [-4.375, 7.787, -16.215], [-4.58, 12.201, -15.097], [-5.399, 5.824, -15.067], [2.171, 6.596, -15.017], [-0.156, 11.385, -14.995], [-3.366, 9.749, -14.976], [-2.184, 7.409, -14.949], [0.984, 8.963, -14.929], [-0.948, 4.994, -14.955], [0.261, 2.592, -14.912], [-6.535, 8.156, -14.881], [-2.403, 11.829, -13.753], [-3.695, 14.149, -13.712], [-5.403, 10.255, -13.654], [-3.145, 5.358, -13.653], [1.368, 4.643, -13.608], [3.135, 8.503, -13.562], [-2.029, 3.023, -13.568], [-0.01, 6.968, -13.584], [-1.223, 9.43, -13.553], [-4.321, 7.714, -13.471], [-5.653, 5.849, -12.901], [-0.734, 4.61, -12.753], [-0.22, 11.47, -12.654], [0.441, 2.364, -12.222], [0.933, 9.112, -12.053], [-3.368, 9.989, -12.048], [-1.906, 12.253, -11.275], [-3.922, 6.118, -11.233], [-4.073, 14.347, -11.17], [-0.069, 6.108, -11.073], [1.989, 5.96, -9.684], [-2.142, 14.115, -9.668], [-1.95, 6.054, -9.478], [-6.015, 11.879, -8.539], [-2.005, 3.888, -8.547], [-2.001, 12.001, -8.48], [-5.964, 8.153, -8.478], [-2.012, 8.179, -8.471], [2.007, 8.045, -8.474], [-0.002, 4.003, -7.122], [-4.064, 12.012, -7.12], [-3.953, 4.02, -7.112], [-7.986, 7.996, -7.103], [-0.002, 7.993, -7.087], [-3.99, 8.008, -7.067], [-0.001, 2.001, -5.648], [-0.004, 5.991, -5.645], [0.003, 10.015, -5.648], [-3.998, 6.003, -5.639], [-4.004, 10.023, -5.635], [-3.999, 14.003, -5.648], [-2.001, 14.008, -4.245], [-6.004, 10.006, -4.245], [2.001, 6.004, -4.245], [-2.001, 2.001, -4.245], [-2.001, 6.004, -4.245], [-2.001, 10.006, -4.245], [-6.004, 8.005, -2.83], [-6.004, 12.007, -2.83], [2.001, 8.005, -2.83], [-2.001, 4.002, -2.83], [-2.001, 8.005, -2.83], [-2.001, 12.007, -2.83], [-4.002, 4.002, -1.415], [-4.002, 8.005, -1.415], [-4.002, 12.007, -1.415], [0.0, 0.0, -1.415], [0.0, 4.002, -1.415], [0.0, 8.005, -1.415], [-4.002, 6.004, 0.0], [-4.002, 10.006, 0.0], [-4.002, 14.008, 0.0], [0.0, 2.001, 0.0], [0.0, 6.004, 0.0], [0.0, 10.006, 0.0], [-2.001, 2.001, 1.415], [-2.001, 6.004, 1.415], [-2.001, 10.006, 1.415], [-6.004, 6.004, 1.415], [-6.004, 10.006, 1.415], [2.001, 6.004, 1.415], [-2.001, 4.002, 2.83], [-2.001, 8.005, 2.83], [-2.001, 12.007, 2.83], [-6.004, 8.005, 2.83], [-6.004, 12.007, 2.83], [2.001, 8.005, 2.83], [0.0, 0.0, 4.245], [0.0, 4.002, 4.245], [0.0, 8.005, 4.245], [-4.002, 4.002, 4.245], [-4.002, 8.005, 4.245], [-4.002, 12.007, 4.245], [0.032, 1.989, 5.67], [0.015, 6.005, 5.653], [0.0, 10.0, 5.642], [-4.024, 6.007, 5.62], [-4.002, 10.011, 5.67], [-4.038, 14.007, 5.671], [-2.018, 6.023, 6.982], [2.001, 9.91, 7.05], [-6.012, 6.025, 7.082], [-1.988, 10.098, 7.085], [-5.976, 9.952, 7.175], [1.97, 6.022, 7.175], [-1.956, 4.003, 8.369], [-2.026, 12.071, 8.487], [-2.087, 7.999, 8.448], [-6.126, 7.963, 8.55], [2.018, 8.005, 8.572], [-5.883, 11.98, 8.599], [-3.962, 4.072, 9.687], [-0.052, 7.972, 9.721], [0.036, 3.743, 9.663], [-4.13, 7.83, 9.786], [-0.428, 10.063, 11.032], [-3.585, 5.966, 11.271], [-0.995, 2.293, 11.553], [1.517, 3.959, 11.426], [0.362, 6.369, 11.66], [-3.368, 13.858, 11.643], [-4.902, 9.598, 11.736], [3.699, 8.011, 12.488], [-1.96, 11.079, 12.503], [-1.802, 6.668, 13.188], [-4.033, 11.654, 13.18], [1.493, 8.366, 13.166], [-1.121, 13.115, 13.226], [-6.075, 7.544, 13.292], [-0.527, 4.268, 13.283], [0.867, 1.876, 13.317], [2.618, 5.993, 13.286], [0.223, 10.72, 13.41], [-2.923, 9.127, 13.398], [-1.488, 2.315, 14.59], [0.429, 6.378, 14.581], [-2.806, 4.735, 14.595], [1.704, 3.973, 14.604], [-0.751, 8.668, 14.616], [-3.905, 7.087, 14.637], [-5.045, 9.597, 14.687], [-3.18, 13.584, 14.689], [-1.946, 11.136, 14.739], [3.649, 7.997, 14.73], [-1.736, 6.712, 15.889], [1.449, 8.345, 15.892], [-0.538, 4.345, 15.883], [-6.102, 7.577, 15.914], [0.296, 10.719, 15.927], [-4.954, 5.131, 15.914], [-4.134, 11.571, 15.938], [2.626, 5.96, 15.933], [0.713, 1.966, 15.948], [-2.901, 9.105, 15.978], [3.688, 7.938, 17.258], [-3.137, 13.572, 17.229], [-2.728, 4.729, 17.218], [-1.506, 2.333, 17.22], [-5.11, 9.554, 17.253], [-3.934, 7.121, 17.239], [0.449, 6.345, 17.218], [1.66, 3.954, 17.235], [-1.916, 11.123, 17.271], [-0.711, 8.734, 17.251], [0.685, 1.94, 18.552], [-6.123, 7.544, 18.531], [-1.734, 6.736, 18.528], [-0.532, 4.334, 18.521], [-4.126, 11.554, 18.541], [-2.929, 9.136, 18.562], [1.484, 8.339, 18.531], [2.666, 5.941, 18.537], [-4.929, 5.13, 18.528], [0.288, 10.738, 18.539], [-1.518, 2.333, 19.846], [3.678, 7.947, 19.848], [-3.929, 7.139, 19.83], [-2.72, 4.735, 19.832], [1.677, 3.942, 19.844], [-5.126, 9.546, 19.851], [-0.725, 8.74, 19.843], [0.472, 6.338, 19.826], [-3.128, 13.551, 19.829], [-1.925, 11.139, 19.854], [-0.516, 4.334, 21.14], [0.682, 1.941, 21.168], [-2.931, 9.139, 21.159], [-1.717, 6.739, 21.139], [2.675, 5.943, 21.142], [-4.138, 11.536, 21.142], [0.287, 10.742, 21.149], [1.47, 8.345, 21.149], [-6.128, 7.539, 21.137], [-4.924, 5.132, 21.117], [-2.704, 4.741, 22.433], [-1.515, 2.344, 22.481], [-5.13, 9.531, 22.465], [-3.907, 7.128, 22.407], [0.48, 6.34, 22.428], [1.675, 3.944, 22.473], [-1.925, 11.134, 22.446], [-0.736, 8.749, 22.444], [3.66, 7.963, 22.438], [-3.127, 13.522, 22.406]]}, "structure_relaxed_in_r2scan": {"lattice_angstrom": [[4.002, 8.005, 0.0], [-8.005, 8.005, 0.0], [1.443, 1.346, 39.986]], "species": ["Pd", "Cu", "Pd", "Cu", "Pd", "Cu", "Cu", "Pd", "Pd", "Cu", "Cu", "Cu", "Cu", "Cu", "Cu", "Cu", "Cu", "Cu", "Cu", "Cu", "Cu", "Pd", "Cu", "Cu", "Pd", "Cu", "Pd", "Cu", "Pd", "Pd", "Be", "Be", "Be", "Te", "Te", "Te", "Pd", "Te", "Te", "Te", "Be", "Be", "Be", "Te", "Te", "Te", "Te", "Te", "Te", "Be", "Be", "Be", "Be", "Be", "Be", "Te", "Te", "Te", "Te", "Te", "Te", "Be", "Be", "Be", "Be", "Be", "Be", "Te", "Te", "Te", "Te", "Te", "Te", "Be", "Be", "Be", "Be", "Be", "Be", "Te", "Te", "Te", "Te", "Te", "Te", "Be", "Be", "Be", "Be", "Be", "Be", "Te", "Te", "Te", "Te", "Te", "Te", "Be", "Be", "Be", "Be", "Be", "Be", "Te", "Te", "Te", "Te", "Te", "Te", "Be", "Be", "Be", "Be", "Be", "Be", "Te", "Te", "Te", "Te", "Te", "Te", "Be", "Be", "Be", "Be", "Te", "Te", "Te", "Pd", "Te", "Te", "Te", "Be", "Be", "Pd", "Pd", "Pd", "Pd", "Cu", "Cu", "Pd", "Cu", "Cu", "Cu", "Cu", "Cu", "Cu", "Cu", "Cu", "Cu", "Cu", "Cu", "Cu", "Cu", "Cu", "Cu", "Pd", "Pd", "Pd", "Cu", "Cu", "Pd", "Cu", "Pd", "Cu", "Cu", "Cu", "Cu", "Cu", "Cu", "Cu", "Cu", "Cu", "Cu", "Pd", "Cu", "Pd", "Cu", "Pd", "Cu", "Pd", "Cu", "Pd", "Cu", "Cu", "Cu", "Cu", "Cu", "Cu", "Cu", "Cu", "Cu", "Cu", "Cu", "Pd", "Cu", "Pd", "Cu", "Pd", "Cu", "Pd", "Cu", "Pd", "Cu", "Cu", "Cu", "Cu", "Cu", "Cu", "Cu", "Cu", "Cu", "Cu", "Cu"], "cartesian_positions_angstrom": [[-2.356, 11.785, -16.298], [-3.59, 14.205, -16.273], [-5.571, 10.16, -16.259], [1.226, 4.586, -16.254], [-3.141, 5.398, -16.254], [-1.943, 2.987, -16.234], [-1.174, 9.391, -16.226], [-0.008, 6.992, -16.235], [3.247, 8.599, -16.181], [-4.364, 7.794, -16.204], [-4.581, 12.197, -15.091], [-5.389, 5.837, -15.064], [2.169, 6.588, -15.014], [-0.152, 11.389, -14.996], [-3.355, 9.741, -14.977], [-2.17, 7.421, -14.93], [0.981, 8.968, -14.926], [-0.939, 4.985, -14.97], [0.272, 2.599, -14.912], [-6.533, 8.15, -14.87], [-2.388, 11.832, -13.754], [-3.701, 14.122, -13.705], [-5.413, 10.238, -13.664], [-3.145, 5.362, -13.682], [1.365, 4.648, -13.6], [3.122, 8.458, -13.539], [-2.019, 3.02, -13.56], [0.003, 6.985, -13.577], [-1.215, 9.448, -13.53], [-4.301, 7.712, -13.46], [-5.674, 5.882, -12.902], [-0.745, 4.636, -12.774], [-0.196, 11.492, -12.639], [0.438, 2.37, -12.254], [0.912, 9.2, -11.982], [-3.373, 9.974, -12.062], [-1.945, 12.249, -11.262], [-3.916, 6.04, -11.244], [-4.08, 14.358, -11.172], [-0.05, 6.083, -11.083], [1.989, 5.939, -9.75], [-2.145, 14.134, -9.696], [-1.939, 6.034, -9.517], [-6.02, 11.888, -8.509], [-2.007, 3.88, -8.527], [-2.01, 12.019, -8.481], [-5.964, 8.16, -8.462], [-2.017, 8.146, -8.472], [2.002, 7.991, -8.448], [-0.017, 3.994, -7.106], [-4.058, 12.005, -7.106], [-3.954, 4.021, -7.102], [-7.987, 8.005, -7.091], [-0.017, 8.0, -7.078], [-3.988, 8.016, -7.059], [-0.003, 2.001, -5.647], [-0.003, 5.992, -5.651], [-0.001, 10.015, -5.656], [-4.002, 6.005, -5.648], [-3.999, 10.02, -5.638], [-3.998, 14.004, -5.656], [-2.001, 14.008, -4.245], [-6.004, 10.006, -4.245], [2.001, 6.004, -4.245], [-2.001, 2.001, -4.245], [-2.001, 6.004, -4.245], [-2.001, 10.006, -4.245], [-6.004, 8.005, -2.83], [-6.004, 12.007, -2.83], [2.001, 8.005, -2.83], [-2.001, 4.002, -2.83], [-2.001, 8.005, -2.83], [-2.001, 12.007, -2.83], [-4.002, 4.002, -1.415], [-4.002, 8.005, -1.415], [-4.002, 12.007, -1.415], [0.0, 0.0, -1.415], [0.0, 4.002, -1.415], [0.0, 8.005, -1.415], [-4.002, 6.004, 0.0], [-4.002, 10.006, 0.0], [-4.002, 14.008, 0.0], [0.0, 2.001, 0.0], [0.0, 6.004, 0.0], [0.0, 10.006, 0.0], [-2.001, 2.001, 1.415], [-2.001, 6.004, 1.415], [-2.001, 10.006, 1.415], [-6.004, 6.004, 1.415], [-6.004, 10.006, 1.415], [2.001, 6.004, 1.415], [-2.001, 4.002, 2.83], [-2.001, 8.005, 2.83], [-2.001, 12.007, 2.83], [-6.004, 8.005, 2.83], [-6.004, 12.007, 2.83], [2.001, 8.005, 2.83], [0.0, 0.0, 4.245], [0.0, 4.002, 4.245], [0.0, 8.005, 4.245], [-4.002, 4.002, 4.245], [-4.002, 8.005, 4.245], [-4.002, 12.007, 4.245], [0.025, 1.988, 5.675], [0.015, 6.005, 5.657], [-0.002, 9.998, 5.645], [-4.028, 6.01, 5.629], [-4.003, 10.013, 5.677], [-4.033, 14.009, 5.681], [-2.016, 6.025, 6.975], [1.994, 9.905, 7.036], [-6.012, 6.021, 7.079], [-1.988, 10.091, 7.074], [-5.978, 9.947, 7.154], [1.971, 6.033, 7.158], [-1.984, 3.999, 8.343], [-2.027, 12.066, 8.487], [-2.07, 8.0, 8.446], [-6.117, 7.971, 8.547], [2.021, 8.003, 8.569], [-5.901, 11.986, 8.596], [-3.962, 4.052, 9.696], [-0.042, 7.961, 9.738], [-0.006, 3.701, 9.611], [-4.109, 7.818, 9.769], [-0.434, 10.046, 11.054], [-3.572, 5.972, 11.244], [-1.01, 2.325, 11.527], [1.504, 3.89, 11.342], [0.387, 6.343, 11.695], [-3.289, 13.802, 11.681], [-4.934, 9.623, 11.746], [3.702, 8.006, 12.505], [-1.956, 11.094, 12.514], [-1.818, 6.688, 13.189], [-4.038, 11.638, 13.206], [1.515, 8.382, 13.174], [-1.088, 13.128, 13.236], [-6.079, 7.567, 13.308], [-0.505, 4.274, 13.28], [0.835, 1.879, 13.316], [2.607, 5.985, 13.271], [0.232, 10.729, 13.423], [-2.932, 9.127, 13.402], [-1.485, 2.319, 14.608], [0.42, 6.399, 14.58], [-2.8, 4.748, 14.595], [1.7, 3.966, 14.606], [-0.748, 8.683, 14.619], [-3.908, 7.097, 14.644], [-5.069, 9.604, 14.691], [-3.177, 13.577, 14.687], [-1.949, 11.149, 14.742], [3.65, 7.998, 14.732], [-1.732, 6.726, 15.884], [1.452, 8.353, 15.889], [-0.54, 4.359, 15.882], [-6.109, 7.574, 15.912], [0.292, 10.731, 15.936], [-4.954, 5.139, 15.916], [-4.145, 11.57, 15.946], [2.623, 5.965, 15.916], [0.706, 1.971, 15.949], [-2.909, 9.114, 15.965], [3.687, 7.941, 17.254], [-3.146, 13.573, 17.226], [-2.726, 4.736, 17.217], [-1.504, 2.342, 17.22], [-5.112, 9.55, 17.26], [-3.937, 7.128, 17.236], [0.45, 6.346, 17.221], [1.655, 3.962, 17.228], [-1.921, 11.123, 17.27], [-0.713, 8.739, 17.242], [0.679, 1.944, 18.547], [-6.123, 7.546, 18.529], [-1.734, 6.742, 18.516], [-0.532, 4.338, 18.527], [-4.13, 11.555, 18.537], [-2.93, 9.14, 18.554], [1.483, 8.342, 18.523], [2.665, 5.945, 18.529], [-4.936, 5.13, 18.523], [0.291, 10.742, 18.548], [-1.52, 2.334, 19.846], [3.681, 7.946, 19.844], [-3.928, 7.135, 19.824], [-2.724, 4.74, 19.824], [1.676, 3.941, 19.838], [-5.129, 9.545, 19.846], [-0.724, 8.742, 19.835], [0.468, 6.341, 19.818], [-3.136, 13.555, 19.817], [-1.928, 11.14, 19.85], [-0.523, 4.337, 21.132], [0.681, 1.941, 21.164], [-2.936, 9.143, 21.148], [-1.718, 6.741, 21.127], [2.67, 5.944, 21.133], [-4.143, 11.533, 21.128], [0.283, 10.744, 21.146], [1.472, 8.345, 21.137], [-6.127, 7.535, 21.133], [-4.922, 5.135, 21.103], [-2.71, 4.741, 22.419], [-1.516, 2.341, 22.467], [-5.135, 9.525, 22.463], [-3.908, 7.13, 22.399], [0.48, 6.336, 22.412], [1.67, 3.934, 22.455], [-1.927, 11.135, 22.43], [-0.737, 8.746, 22.431], [3.659, 7.961, 22.429], [-3.127, 13.513, 22.388]]}}], "notes_on_the_results": {"notes": ["in cells 1 and 2 the two interfaces together are rich in the semiconductor's anions, as the search could choose among a face's endings and add atoms; a real contact with fewer to draw on could have another barrier", "at hole barriers under 0.00 eV the Fermi level is inside r²SCAN's own valence band, whose holes may hold the barrier up", "in all of its cells the two crystals have mixed, so the interface isn't abrupt: the barrier there is that of the mixed layer found, and not of the contact's own crystal and face, and the interface energy includes the heat of that reaction, as far as this thin cell and short search let it go", "the search could add or remove atoms at the chemical potentials given, as if from a reservoir, and the interface energy includes what that gained; had the two crystals been their only source, with pure elements left over, the same cells would give 1.36 J/m², or less if those elements reacted in turn"]}, "run_times": ["structure search with the learned potential PET-MAD, 2 runs (133 to 214 atoms): 1,150 to 1,424 s each on 16 vCPUs (AMD EPYC).", "r²SCAN relaxation in our DFT code (133 atoms): 180 s on 16 vCPUs (AMD EPYC).", "r²SCAN single point in our DFT code (133 atoms): 1,952 s on 16 vCPUs (Intel Xeon).", "r²SCAN relaxation in our DFT code (214 atoms): 303 s on 60 vCPUs (Intel Xeon).", "r²SCAN single point in our DFT code (214 atoms): 374 s on 60 vCPUs (Intel Xeon)."]}